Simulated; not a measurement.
{"formula": "BiSnF5", "space_group": "C2/c", "property": "orbital make-up of the electronic states", "method": {"name": "r²SCAN, with Löwdin's projections of the states", "program": "our DFT code", "known_error": "In our tests on 61 crystals, our DFT code and VASP agreed within 0.05 eV on a centre and 1 point on a share nine times in ten, but another choice of orbitals often changes a share by 10 to 60% of itself, and typically moves a centre by 0.1 eV, or by 0.3 for an early metal's d and 0.7 for a metal's p."}, "notes": ["Our DFT code projects the states on free atoms' orbitals, made orthogonal by Löwdin's method, and our own script averages over energy, so counts and shares are approximate.", "A shell's centre is the mean energy of the middle 80% of its filled states, over all its element's atoms, and its marks are the means around their 10% and 90% points. Its count includes its share of the bonds, so a formally empty shell has one too.", "What a shell has below the lowest energy that is counted, as in the 2s bands of N, O and F, is left out, so its count can be short.", "Energies are from the valence-band top, and states are counted down to −12 eV, or −17 for Bi 6s and Sn 5s. A shell may have gaps between its marks, so its centre is a mean and needn't be a level. Weight in a distant band can pull a mark far out, and the centre too.", "The shares of the highest filled and the lowest empty state are means over any states that are degenerate with them. Those within 0.3 eV can differ, since a flatter band nearby can outweigh that state.", "The rest of the states lies in shells that aren't named, such as most elements' outer s, or in no orbital, as between the atoms.", "These states are calculated without spin–orbit coupling, which would split Bi 6p and Sn 5p.", "The remaining notes are on the crystal's structure and ground state.", "Without spin–orbit coupling, the gap in r²SCAN of a compound of Pb, Bi or Po can be far wider than the real one, as it is in PbTe and Bi₂Te₃.", "With spin–orbit coupling a gap in r²SCAN is usually too narrow, so it needn't be nearer the real one than the gap without."], "values": {"filled_shells": {"Bi 6s": {"electrons_per_atom": 1.9, "centre_eV": -8.28, "lower_mark_eV": -10.5, "upper_mark_eV": -1.6}, "Bi 6p": {"electrons_per_atom": 0.9, "centre_eV": -5.07, "lower_mark_eV": -6.4, "upper_mark_eV": -2.3}, "Sn 5s": {"electrons_per_atom": 1.7, "centre_eV": -2.93, "lower_mark_eV": -7.1, "upper_mark_eV": -0.2}, "Sn 5p": {"electrons_per_atom": 0.8, "centre_eV": -3.31, "lower_mark_eV": -5.5, "upper_mark_eV": -0.3}, "F 2p": {"electrons_per_atom": 5.6, "centre_eV": -3.89, "lower_mark_eV": -5.9, "upper_mark_eV": -2.7}}, "shares_within_0.3_eV_of_the_valence_band_top_percent": {"Sn 5s": 41, "F 2p": 37, "Sn 5p": 13, "Bi 6s": 5, "Bi 6p": 2, "the rest": 2}, "shares_within_0.3_eV_of_the_conduction_band_bottom_percent": {"Bi 6p": 50, "Sn 5p": 32, "F 2p": 7, "Sn 5s": 1, "the rest": 10}, "shares_of_the_highest_filled_state_percent": {"F 2p": 39, "Sn 5s": 39, "Sn 5p": 13, "Bi 6s": 8, "Bi 6p": 1, "the rest": 1}, "shares_of_the_lowest_empty_state_percent": {"Bi 6p": 70, "Sn 5p": 11, "F 2p": 7, "Sn 5s": 1, "the rest": 11}}, "structure": {"cell": {"a": 9.002, "b": 7.538, "c": 8.737, "beta": 109.06}, "sites": [["Bi", "4a", 0, 0, 0], ["Sn", "4e", 0, 0.4839, 0.25], ["F", "4e", 0, 0.9211, 0.25], ["F", "8f", 0.0535, 0.2822, 0.108], ["F", "8f", 0.256, 0.07, 0.5847]], "relaxed_in": "r²SCAN", "starting_structure": "a calculated one from the Alexandria database"}, "ground_state": {"method": "r²SCAN", "program": "our DFT code", "energy_above_hull_meV_per_atom": 92, "magnetic_order": "none"}, "run_times": {"this_property": ["Our DFT code, r²SCAN single point with density of states (14 atoms, 75 k-points, 700-point k-mesh for the density of states): 21 s on 16 vCPUs (AMD EPYC)."]}}